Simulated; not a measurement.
{"formula": "GaPO4·H2O", "space_group": "C2/c", "property": "refractive index and optical absorption", "method": {"name": "r²SCAN by independent particles, moved to HSE06's gap, without excitons, local fields, phonons or spin–orbit coupling", "program": "dft", "known_error": "In our tests on 54 crystals with direct gaps over 1.2 eV, it missed the refractive index measured below the gap by 3% on average, while Abbe numbers were about a quarter too high, and absorption near the edge was often only half the measured."}, "notes": ["The onsets share the error of HSE06's gap. In our tests on 19 crystals other than halides to which it gave over 6 eV, HSE06 missed the measured gap, mostly an edge of absorption, by 0.65 eV on average, and was usually too narrow.", "The remaining notes are on the crystal's structure and ground state.", "The gap in r²SCAN is typically 20 to 30% too narrow, by our tests."], "structure": {"cell": {"a": 6.618, "b": 7.661, "c": 7.25, "beta": 114.6}, "sites": [["Ga", "4c", 0.25, 0.25, 0], ["H", "8f", 0.0915, 0.0412, 0.7003], ["P", "4e", 0, 0.4187, 0.25], ["O", "4e", 0, 0.8819, 0.25], ["O", "8f", 0.0271, 0.306, 0.0887], ["O", "8f", 0.2095, 0.4647, 0.8479]], "relaxed_in": "r²SCAN", "starting_structure": "a guess, made by putting other elements into another crystal's structure, and relaxing or resizing it with learned potentials"}, "values": {"refractive_index_at_long_wavelengths": 1.65, "electronic_permittivity": 2.71, "refractive_index_at_589_nm": 1.66, "refractive_index_at_589_nm_by_polarisation": {"at 44° from c": 1.63, "along b": 1.65, "at 20° from a": 1.7}, "birefringence_at_long_wavelengths": 0.072, "birefringence_at_589_nm": 0.073, "abbe_number": 80, "onset_of_direct_absorption_at_1_per_μm_eV": 7.56, "onset_above_band_gap_eV": 1.17, "onset_of_direct_absorption_at_10_per_μm_eV": 8.14, "direct_absorption_at_589_nm_per_μm": 0, "efficiency_of_an_ideal_solar_cell_0.5_μm_thick_by_direct_absorption_percent": 0.0}, "ground_state": {"method": "r²SCAN", "program": "dft", "energy_above_hull_meV_per_atom": 0, "magnetic_order": "none"}, "notes_on_the_results": {"notes": ["Every transition is moved up by 1.24 eV, which makes the least direct gap 6.39 eV, as in HSE06. That is also its band gap.", "The transition across r²SCAN's least direct gap, at Γ, is forbidden or nearly so: its Kane energy 2|p|²/m is under 0.01 eV. The first transition at that point whose mean Kane energy is 1 eV or more lies 1.42 eV higher.", "Direct absorption that is under 1 per μm, but can still matter in a thick piece, begins at the least direct gap of 6.39 eV.", "Some polarisation reaches 1 per μm at 7.42 eV, and at 7.76 eV all of them do, a spread of 0.34 eV. The first polarisation lies along b and the last at 25° from a, 90° apart.", "Up to 13 eV, the mean ε₂, smoothed by 0.1 eV, has peaks of 1.5 at 9.3 eV and 3.8 at 12.1 eV."]}, "run_times": {"this_property": ["HSE06 single point with band energies (18 atoms, 45 k-points, bands at 4 k-points): 14 s on 16 vCPUs (Intel Xeon).", "r²SCAN single point with independent-particle optics (18 atoms, 96 k-points, 48-point k-mesh for the optics, 93 bands, k·p interpolation between the k-points): 20 s on 4 vCPUs (AMD EPYC).", "r²SCAN single point with independent-particle optics (18 atoms, 96 k-points, 1 k-point for the optics, 30 empty bands): 9 s on 4 vCPUs (AMD EPYC).", "Together these used 5.7 vCPU-minutes."]}}